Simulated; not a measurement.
{"formula": "Sr4RhTaO8", "space_group": "Cmmm", "property": "point defect", "of": {"defect": "Yb on Sr's site", "site_is_one_of": [["Sr", "4i", 0, 0.3524, 0], ["Sr", "4j", 0, 0.1453, 0.5]]}, "method": {"name": "r²SCAN supercell at one k-point, searched from several starting structures in PBEsol, corrected for its size, and set against HSE06's band edges", "program": "VASP 6.6.1, with our DFT code for the band edges and the permittivity, and pydefect 0.10.1 for the correction", "known_error": "Levels of a 4f shell weren't checked against measurement, but in r²SCAN Eu's lay 1.1 and 2.9 eV nearer the valence band, in two crystals, than an empirical model of spectra puts them; formation energies were 0.5 eV off for Schottky and Frenkel pairs, nearly all in halides, and a like calculation of neutral oxygen vacancies was 0.8 eV off."}, "notes": ["Charges from +2 to −2 were calculated, in a supercell of 84 atoms whose images lie 11.1 Å apart. There, at one mean-value k-point, away from Γ, VASP relaxed 17 defect structures with PBEsol, and then, with r²SCAN, the best at each charge that the defect held. A relaxation stops, often at its first step in the second functional, once it is predicted to gain under 4 meV more in the first or 8 meV in the second, and that gain is counted. One that runs out of steps may have up to 50 meV left. The size correction (after Kumagai and Oba) uses a static permittivity of 13 to 21 by axis.", "An electron that might trap itself beside it wasn't sought. Only the nearest neighbours are listed, so longer bonds may be left out.", "The remaining notes are on the crystal's structure and ground state.", "In our tests on compounds of Rh, Ir, Pd, Pt or Au with oxygen or a halogen, the gap in r²SCAN was typically 30 to 50% narrower than HSE06's, which may itself be too wide."], "caution": "Some of these results are doubtful; see the notes after them.", "values": {"stable_charges": null, "transition_levels": null, "formation_energy_with_fermi_level_at_valence_band_top_eV": null, "formation_energy_with_fermi_level_in_mid_gap_eV": null}, "structure": {"cell": {"a": 5.574, "b": 12.697, "c": 5.568}, "sites": [["Sr", "4i", 0, 0.3524, 0], ["Sr", "4j", 0, 0.1453, 0.5], ["Rh", "2a", 0, 0, 0], ["Ta", "2c", 0.5, 0, 0.5], ["O", "4i", 0, 0.1642, 0], ["O", "4j", 0, 0.34, 0.5], ["O", "8o", 0.2529, 0, 0.2539]], "relaxed_in": "r²SCAN", "starting_structure": "a guess, made by putting other elements into another crystal's structure, and relaxing or resizing it with learned potentials"}, "ground_state": {"method": "r²SCAN", "program": "our DFT code", "energy_above_hull_meV_per_atom": 0, "magnetic_order": "none"}, "notes_on_the_results": {"notes": ["The band edges are HSE06's, by our DFT code, 3.5 eV apart. Aligned by the mean electrostatic potential, HSE06's valence-band top lies 0.96 eV below r²SCAN's, and its conduction-band bottom 0.68 eV above r²SCAN's, whose gap is 1.86 eV with the supercell's settings. These values leave out spin–orbit coupling, which hardly changes the ground state's gap. Unless it is said below, a deep level stays put while those edges move, so its depth changes by that edge's shift.", "The defect's levels aren't settled, since at a charge of +2, +1, 0, −1 and −2 a run didn't finish or didn't settle.", "The study goes on without counting those runs of the defect, so none of the numbers below is settled. That leaves no calculated state at a charge of +2, +1 and −1, though one there may be stable. It may lie far lower, so any formation energy below may be far too high, and any charge beyond those that were calculated is a guess. As the Fermi level rises through the gap, the defect's charge goes from 0 to −2. (0/−2) isn't settled: at a charge of −1, a state that holds its hole may be missing. Whatever that state's energy, the charges 0 and −2 cross 3.27 eV above the valence-band top and 0.23 eV below the conduction-band bottom. The charge of 0 may not be stable at all, since the state at a charge of −1 may lie lower.", "At a charge of 0, it has 9 O at 2.23 to 2.75 Å, where Sr had 9 O at 2.39 to 2.80 Å. At a charge of −2, it has 7 O at 2.09 to 2.73 Å, where Sr had 9 O at 2.39 to 2.80 Å (of which 2 O are now 3.21 to 3.29 Å away), and lies 0.3 Å off the site.", "Formation energy, not settled: 2.27 eV with the Fermi level in mid-gap (2.27 eV at the valence-band top and 1.81 eV at the conduction-band bottom), under the conditions of growth that favour the defect most, with chemical potentials, counted from the elements at 0 K, of −6.28 eV for Yb and −4.35 eV for Sr, in equilibrium with elemental Rh, solid Sr₂RhTaO₆ from our own calculations, solid Sr₃YbRhO₆ from the Materials Project and solid Sr₂YbTaO₆ from the Materials Project.", "At a charge of +2, +1, 0, −1 and −2 at least one starting structure didn't settle, or rearranged the whole cell, and is left out. It didn't settle on every site, so a lower one may have been missed. Where Yb has a partly filled d or f shell, its levels are less sure, since r²SCAN misplaces such a shell. Spin–orbit coupling is left out, though it is strong in the f shell of Yb. Not every starting structure settled in the search for a distortion that traps a hole at a charge of 0, so a lower state at a charge of +1 may have been missed.", "These further numbers aren't settled. With a calculated band mass of 2 free-electron masses, a hydrogen-like model would bind the hole at a charge of −1 by roughly 0.34 eV, though it doesn't hold for so tight an orbit."]}, "run_times": {"this_property": ["Our DFT code, r²SCAN single point (14 atoms, 48 k-points): 13 s on 4 vCPUs (Intel Xeon).", "Our DFT code, HSE06 single point with band energies (14 atoms, 48 k-points, bands at 3 k-points): 2.2 min on 16 vCPUs (Intel Xeon).", "Our DFT code, r²SCAN single point with band energies (14 atoms, 162 k-points, bands at 4 k-points): 22 s on 4 vCPUs (Intel Xeon).", "Our DFT code, r²SCAN DFPT Γ-point phonons, permittivity and Born charges with their ground state (14 atoms, 96 k-points, further k-points of its own for the field's response): 52 s on 16 vCPUs (AMD EPYC).", "pydefect, finite-size charge corrections, 4 runs: 2 s each on 4 vCPUs, summing to 8 s.", "Its runs, timed or not, include those on the perfect crystal, and any on an element, but not those behind its hull of competing phases."]}}